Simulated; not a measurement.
{"formula": "YZnInSe3", "space_group": "Cmcm", "property": "spin–orbit splittings at the band edges", "method": {"name": "r²SCAN with spin–orbit coupling", "program": "dft", "known_error": "In our tests on 11 semiconductors with no atom heavier than tellurium, r²SCAN's split-off energies were typically 5% under the measured ones (in Carrier and Wei, arXiv:cond-mat/0403409), while its gaps are usually too narrow, and its spin splittings have had only one test against measurement (Sakano et al., arXiv:1205.3005)."}, "notes": ["The bands, and so the gap, were made self-consistent with spin–orbit coupling, with no atom moved.", "The crystal has an inversion, which with time reversal keeps every level twofold, so no band's spins are split.", "Coordinates of k are in the reciprocal axes of the conventional cell.", "The remaining notes are on the crystal's structure and ground state.", "The gap in r²SCAN+rVV10 is typically 20 to 30% too narrow, by our tests."], "structure": {"cell": {"a": 4.067, "b": 14.257, "c": 10.819}, "sites": [["Y", "4a", 0, 0, 0], ["Zn", "4c", 0, 0.4617, 0.25], ["In", "4c", 0, 0.7504, 0.25], ["Se", "4c", 0, 0.0675, 0.25], ["Se", "8f", 0, 0.3673, 0.0628]], "relaxed_in": "r²SCAN+rVV10", "starting_structure": "a calculated one from the Open Quantum Materials Database"}, "values": {"r²SCAN_gap_without_the_coupling_eV": 1.86, "r²SCAN_gap_with_the_coupling_eV": 1.84, "valence_top_at": "near k = (0, 0.83, 0)", "conduction_bottom_at": "zone-boundary point k = (0, 1, 0)", "valence_spin_splitting_meV": 0, "valence_spin_splitting_coefficient_α_eV_Å": 0, "conduction_spin_splitting_meV": 0, "conduction_spin_splitting_coefficient_α_eV_Å": 0}, "ground_state": {"method": "r²SCAN+rVV10", "program": "dft", "energy_above_hull_meV_per_atom": 60, "magnetic_order": "none"}, "notes_on_the_results": {"notes": ["Without the coupling, neither edge is a threefold level that lies clear of the other bands, so no split-off energy is given."]}, "run_times": {"this_property": ["r²SCAN single point, 2 runs (12 atoms): 10 s (48 k-points) and 18 s (144 k-points) on 4 vCPUs (AMD EPYC).", "r²SCAN single point with band energies, 3 runs (12 atoms, 48 k-points): from 9 s (bands at 8 k-points) to 21 s (bands at 52 k-points) on 4 vCPUs (AMD EPYC), summing to 43 s.", "r²SCAN+SOC single point with band energies (12 atoms, 48 k-points, with a search for the band edges over many further k-points): 25 s on 16 vCPUs (AMD EPYC).", "Together these used 11 vCPU-minutes."]}}